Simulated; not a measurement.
{"formula": "Y2MgCBi", "space_group": "P4/mmm", "property": "relaxed structure and formation energy", "method": {"name": "r²SCAN", "program": "our DFT code", "known_error": "On compounds other than oxides and halides in our tests, it missed measured formation enthalpies by 0.06 eV per atom and volumes by 1.6% on average. Its competing phases and elements may have used any of our builds. Put on one zero, their energies agreed within 0.13 meV per atom in nine of ten, but about one magnetic run in fifty ended in another state."}, "notes": ["A learned potential took the relaxation's first steps, and DFT finished it. No distortion of lower symmetry was looked for, except any that an order of spins or orbitals brings, so the crystal may be unstable against one.", "The values with spin–orbit coupling rest on a further run, with no atom moved. All the others leave it out. In our tests on six compounds, our DFT code and VASP differed by 0.01 eV per atom on average in the coupling's effect on the formation energy.", "The hull is built from a list of measured and predicted phases of these elements, in the same method. Most of those were relaxed by a learned potential and then loosely by DFT, which in a few left the potential's cell as it was.", "In our tests the cohesive energies of 22 transition metals missed by 0.4 eV per atom on average, and a compound carries its elements' errors in proportion.", "Without spin–orbit coupling, which lowers free atoms of Tl, Pb, Bi and Po, the cohesive energy is too high.", "The states at the Fermi level are averaged over about 0.1 eV.", "Our list of phases has no other structure of this formula, so none was compared."], "values": {"formation_energy_eV_per_atom": -0.601, "energy_above_hull_meV_per_atom": 42, "cohesive_energy_eV_per_atom": 4.57, "band_gap_eV": 0.0, "states_at_fermi_level_per_eV_per_atom": 0.34, "unenhanced_sommerfeld_coefficient_mJ_per_K2_per_mol_of_atoms": 0.81, "density_g_per_cm3": 6.42, "volume_Å3_per_atom": 21.89, "magnetic_order": "none", "formation_energy_with_spin_orbit_eV_per_atom": -0.582, "band_gap_with_spin_orbit_eV": 0.0, "states_at_fermi_level_with_spin_orbit_per_eV_per_atom": 0.34, "dimensions_of_bonding": 3, "is_polar": false, "nearest_neighbours_Å": {"Mg–C": 2.2, "Y–C": 2.49, "Y–Bi": 3.33}, "neighbours": {"Y": "2 C at 2.49 Å (180° apart), 4 Mg at 3.33 Å, 4 Bi at 3.33 Å and 4 Y at 3.53 Å", "Mg": "2 C at 2.20 Å (180° apart), 8 Y at 3.33 Å and 4 Bi at 3.53 Å", "C": "2 Mg at 2.20 Å (180° apart) and 4 Y at 2.49 Å [CMg₂Y₄ octahedron]", "Bi": "8 Y at 3.33 Å and 4 Mg at 3.53 Å [cuboctahedron]"}, "lowest_mixture_of_other_formulas": [{"formula": "YBi", "space_group": "Fm-3m", "share_of_atoms": 0.4, "formation_energy_eV_per_atom": -1.128, "structure_is_from": "the Materials Project"}, {"formula": "Y3C4", "space_group": "P4/mnc", "share_of_atoms": 0.292, "formation_energy_eV_per_atom": -0.475, "structure_is_from": "the Materials Project"}, {"formula": "Y6Mg23C", "space_group": "Fm-3m", "share_of_atoms": 0.25, "formation_energy_eV_per_atom": -0.118, "structure_is_by_analogy": true}, {"formula": "Y3MgC3", "space_group": "Pmma", "share_of_atoms": 0.058, "formation_energy_eV_per_atom": -0.409, "structure_is_by_analogy": true}], "energy_above_that_mixture_meV_per_atom": 42}, "structure": {"cell": {"a": 4.988, "c": 4.401}, "sites": [["Y", "2e", 0, 0.5, 0.5], ["Mg", "1a", 0, 0, 0], ["C", "1b", 0, 0, 0.5], ["Bi", "1c", 0.5, 0.5, 0]], "relaxed_in": "r²SCAN", "before_relaxation": {"source": "a calculated one from the Alexandria database", "space_group": "P4/mmm", "cell": {"a": 5.008, "c": 4.423}, "sites": [["Y", "2e", 0, 0.5, 0.5], ["Mg", "1a", 0, 0, 0], ["C", "1b", 0, 0, 0.5], ["Bi", "1c", 0.5, 0.5, 0]]}}, "notes_on_the_results": {"notes": ["The formation energy is relative to hcp Y (ferromagnetic in r²SCAN, unlike the real metal; the moments lower that metal by about 40 meV per Y atom), hcp Mg, graphite and rhombohedral Bi.", "No lower state came from starting with parallel spins."]}, "run_times": {"relaxation_and_ground_state": ["The learned potential PET-MAD, first guess at the structure, which DFT may not use (5 atoms): 14 s on 4 vCPUs (AMD EPYC).", "Our DFT code, r²SCAN single point, 5 runs (5 atoms): from 7 s (288 k-points, light settings) to 12 s (288 k-points, spin-polarised, light settings) on 4 vCPUs (AMD EPYC), summing to 47 s.", "Our DFT code, r²SCAN relaxation, 2 runs (5 atoms): 11 s (360 k-points, 5 steps) and 14 s (784 k-points, 4 steps) on 4 vCPUs (AMD EPYC).", "Our DFT code, r²SCAN single point with band energies (5 atoms, 384 k-points, bands at 207 k-points): 15 s on 4 vCPUs (AMD EPYC).", "Our DFT code, r²SCAN single point with density of states (5 atoms, 224 k-points, 1,792-point k-mesh for the density of states): 11 s on 4 vCPUs (AMD EPYC).", "Our DFT code, r²SCAN+SOC single point with density of states (5 atoms, 224 k-points, 1,792-point k-mesh for the density of states): 14 s on 16 vCPUs (AMD EPYC).", "Together these used 11 vCPU-minutes."]}}